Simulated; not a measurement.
{"material": "V₃Ir on GaN(10-10)", "family": "contacts to nitride semiconductors", "design": {"semiconductor": "GaN", "face": "(10-10)", "contact": "V3Ir"}, "name": "V₃Ir on GaN(10-10)", "semiconductor": "GaN", "semiconductor_face": "(10-10)", "contact": "V3Ir", "contact_structure": "relaxed from COD 1523683", "contact_space_group": "Pm-3n", "spin": "none, so any magnetic order is left out", "terminating_element": null, "segregated_element": null, "method": "Periodic cells of alternating semiconductor and contact, each with two interfaces and its own orientation of the contact, which takes the strain. The learned potential PET-MAD chose each cell's endings and arrangement. Our DFT code then relaxed all but the semiconductor's middle in r²SCAN (PAW, 480 eV). A barrier joins r²SCAN's Fermi level to the bulk's HSE06 band edges through the electrostatic potential in that middle, with spin–orbit coupling in the valence edge. It and the interface energy are means of the cell's two interfaces. The interface energy is against the bulk semiconductor and the strained contact, whose strain energy is the learned potential's, at the chemical potentials given, which are in the middle of any range that is left free, and against the pure element for any added atoms. That with no reservoir has each cell at the potentials that favour it least, of those that the two crystals allow. A relaxation has settled once its forces are under 0.12 eV/Å and the next step promises under 0.03 eV, or once they are under 0.35 eV/Å and two steps have gained under 0.03 eV.", "check_against_measurements": {"summary": "This method failed its comparison with measurements on such contacts. Against published electron barriers of 13 contacts on GaN and AlN, it was 1.16 eV off (root mean square), though studies of n-type and p-type layers differ by more than that among themselves. Within one study, the difference between two contacts was 1.00 eV off, which is worse than the 0.42 eV of predicting none. AlGaN₂, BN, most compounds and interface energies are unchecked. That comparison came before the search was made to favour stoichiometric faces, and a rerun of most of its cases was still worse than predicting none. The calculated gaps of GaN and AlN are 3.15 and 5.61 eV, against a measured 3.43 (Liu et al., MRS Proceedings) and 6.02 (Physical Review B 82, 075208, 2010). So these values are this method's, and aren't known to be a real contact's.", "properties": {}}, "notes": ["with one cell, the barrier is that of the arrangement found, and another search could give a different one", "every interface is clean and at 0 K; the search lets the outer 3 to 4 Å of each crystal mix, which for a reactive metal can take up most or all of the contact, as that may be only 11 Å thick", "the search is short and can miss the lowest arrangement, and the barriers have no image lowering or band bending", "the k-mesh is shifted to leave out the zone's centre, so states at a band's very edge aren't sampled; a negative barrier means that the Fermi level lies in the band, and its size is rough", "VASP supplied the band edges' small steps from the k-mesh to the true extrema, and the spin–orbit shift", "in choosing the cells, any more or less N than a stoichiometric face has was priced at whichever end of the semiconductor's range of chemical potentials favours it least"], "electron_barrier_eV": 0.53, "hole_barrier_eV": 2.63, "hse06_band_gap_eV": 3.15, "interface_energy_J_per_m2": 2.13, "interface_energy_with_no_reservoir_J_per_m2": 2.18, "values_are": "means over the cells", "cells_without_a_result": 0, "barrier_standard_error_eV": 0.27, "barrier_standard_error_is": "from the 0.27 eV by which such a contact's cells usually scatter", "chemical_potentials_against_the_elements_eV": {"Ga": -0.65, "N": -0.65, "V": -0.38, "Ir": -1.13}, "cells": [{"contact_face": "(100)", "contact_strains_percent": [3.0, -5.2], "area_angstrom2": 66.2, "formula": "Ga72Ir18N72V55", "electron_barrier_eV": 0.53, "hole_barrier_eV": 2.63, "interface_energy_J_per_m2": 2.13, "rough_electron_barriers_at_the_semiconductors_upper_and_lower_faces_from_the_field_in_its_middle_eV": [0.47, 0.59], "k_mesh": [4, 4, 1], "largest_force_eV_per_angstrom": 0.098, "relaxation_settled": true, "thickest_mixed_layer_angstrom": 0.0, "contact_atoms": 73, "contact_atoms_over_3.6_angstrom_from_the_semiconductors": 45, "structure_from_the_learned_potential": {"lattice_angstrom": [[-6.377, 0.0, 0.0], [-3.188, -10.388, 0.0], [0.321, -4.319, 39.729]], "species": ["V", "V", "V", "Ir", "V", "V", "V", "V", "Ir", "V", "Ir", "V", "V", "V", "N", "N", "N", "N", "Ga", "Ga", "Ga", "Ga", "Ga", "Ga", "Ga", "Ga", "N", "N", "N", "N", "N", "N", "N", "N", "Ga", "Ga", "Ga", "Ga", "Ga", "Ga", "Ga", "Ga", "N", "N", "N", "N", "N", "N", "N", "N", "Ga", "Ga", "Ga", "Ga", "Ga", "N", "Ga", "N", "Ga", "N", "Ga", "N", "Ga", "N", "Ga", "N", "Ga", "N", "Ga", "N", "Ga", "N", "Ga", "N", "Ga", "N", "Ga", "N", "Ga", "N", "Ga", "N", "Ga", "N", "Ga", "N", "Ga", "N", "Ga", "N", "Ga", "N", "Ga", "N", "Ga", "N", "Ga", "N", "Ga", "N", "Ga", "N", "Ga", "N", "Ga", "N", "Ga", "N", "Ga", "N", "Ga", "N", "Ga", "N", "Ga", "N", "Ga", "N", "Ga", "Ga", "Ga", "Ga", "N", "N", "N", "N", "N", "N", "Ga", "Ga", "N", "N", "Ga", "Ga", "Ga", "Ga", "N", "N", "Ga", "Ga", "N", "N", "N", "N", "N", "Ga", "Ga", "Ga", "Ga", "N", "Ga", "Ga", "Ga", "N", "N", "N", "Ga", "N", "V", "V", "V", "Ir", "V", "V", "Ir", "V", "V", "Ir", "V", "V", "V", "V", "V", "V", "V", "V", "V", "V", "Ir", "Ir", "Ir", "V", "V", "V", "Ir", "Ir", "Ir", "V", "V", "V", "V", "V", "V", "V", "V", "V", "V", "V", "V", "V", "V", "V", "Ir", "Ir", "Ir", "V", "V", "V", "Ir", "Ir", "Ir", "V", "V", "V", "V", "V", "V"], "cartesian_positions_angstrom": [[-3.175, -4.136, -15.065], [-6.269, -0.654, -15.053], [-6.323, -7.604, -14.995], [-1.511, -2.408, -14.02], [-2.419, -6.635, -13.99], [-3.864, -8.571, -13.956], [-7.175, -5.008, -13.846], [-5.533, -3.318, -13.86], [-4.847, -5.983, -13.831], [-3.924, -1.495, -13.823], [-7.817, -9.214, -13.801], [-5.484, -10.189, -13.78], [-6.318, -0.602, -12.73], [-3.154, -4.246, -12.709], [-1.79, -5.503, -12.235], [-4.53, -0.214, -12.17], [-4.515, -9.71, -12.117], [-4.952, -4.549, -12.112], [-5.116, -7.709, -11.949], [-7.657, -7.542, -11.922], [-4.731, -2.49, -11.682], [-1.836, -2.393, -11.691], [-4.853, -5.199, -10.2], [-1.646, -5.269, -10.186], [-4.724, -10.296, -10.157], [-4.702, -0.039, -10.143], [-4.787, -7.154, -10.125], [-7.942, -7.206, -10.054], [-1.614, -1.855, -9.928], [-4.797, -1.977, -9.887], [-6.448, -4.571, -9.28], [-3.223, -4.585, -9.27], [-3.115, -9.746, -9.256], [-6.331, -9.739, -9.245], [-3.181, -7.804, -9.21], [-6.357, -7.801, -9.137], [-6.415, -2.623, -9.098], [-3.19, -2.639, -9.07], [-6.398, -5.204, -7.369], [-3.205, -5.22, -7.37], [-6.357, -0.008, -7.365], [-3.168, -0.011, -7.354], [-3.19, -7.167, -7.378], [-6.37, -7.152, -7.338], [-6.389, -1.966, -7.302], [-3.188, -1.964, -7.288], [-4.797, -4.56, -6.47], [-4.765, -9.749, -6.462], [-1.612, -4.562, -6.462], [-7.956, -9.752, -6.46], [-7.973, -7.797, -6.431], [-4.772, -7.795, -6.424], [-4.791, -2.604, -6.397], [-1.598, -2.606, -6.385], [-1.596, -5.198, -4.594], [-7.973, -7.152, -4.607], [-4.784, -5.194, -4.597], [-4.781, -7.149, -4.604], [-7.969, -10.385, -4.593], [-4.784, -1.952, -4.587], [-4.78, -10.383, -4.593], [-1.595, -1.95, -4.581], [-3.188, -7.789, -3.682], [-3.188, -9.746, -3.682], [-6.377, -7.789, -3.682], [-6.377, -9.746, -3.682], [-6.377, -2.595, -3.682], [-6.377, -4.552, -3.682], [-3.188, -2.595, -3.682], [-3.188, -4.552, -3.682], [-6.377, -5.192, -1.841], [-6.377, -7.148, -1.841], [-3.188, -5.192, -1.841], [-3.188, -7.148, -1.841], [-6.377, -10.386, -1.841], [-3.188, -1.955, -1.841], [-3.188, -10.386, -1.841], [-6.377, -1.955, -1.841], [-7.971, -7.789, -0.92], [-7.971, -9.746, -0.92], [-4.783, -7.789, -0.92], [-4.783, -9.746, -0.92], [-4.783, -2.595, -0.92], [-4.783, -4.552, -0.92], [-1.594, -2.595, -0.92], [-1.594, -4.552, -0.92], [-4.783, -5.192, 0.92], [-4.783, -7.148, 0.92], [-1.594, -5.192, 0.92], [-7.971, -7.148, 0.92], [-4.783, -10.386, 0.92], [-1.594, -1.955, 0.92], [-7.971, -10.386, 0.92], [-4.783, -1.955, 0.92], [-6.377, -7.789, 1.841], [-6.377, -9.746, 1.841], [-3.188, -7.789, 1.841], [-3.188, -9.746, 1.841], [-3.188, -2.595, 1.841], [-3.188, -4.552, 1.841], [-6.377, -2.595, 1.841], [-6.377, -4.552, 1.841], [-3.188, -5.192, 3.682], [-3.188, -7.148, 3.682], [-6.377, -5.192, 3.682], [-6.377, -7.148, 3.682], [-3.188, -10.386, 3.682], [-6.377, -1.955, 3.682], [-6.377, -10.386, 3.682], [-3.188, -1.955, 3.682], [-4.783, -7.784, 4.598], [-4.783, -9.738, 4.584], [-7.972, -7.779, 4.602], [-7.969, -9.734, 4.579], [-1.593, -2.601, 4.584], [-1.598, -4.557, 4.623], [-4.78, -2.6, 4.583], [-4.785, -4.555, 4.613], [-4.768, 0.002, 6.383], [-1.588, 0.001, 6.393], [-4.797, -5.197, 6.439], [-7.988, -5.195, 6.458], [-1.58, -1.959, 6.434], [-4.765, -1.957, 6.433], [-4.792, -7.147, 6.469], [-7.978, -7.145, 6.48], [-3.173, -9.727, 7.276], [-6.371, -9.741, 7.304], [-6.358, -2.608, 7.32], [-3.17, -2.61, 7.332], [-6.386, -4.562, 7.39], [-3.22, -4.565, 7.404], [-6.381, -7.79, 7.38], [-3.2, -7.776, 7.385], [-6.327, -0.004, 9.049], [-3.169, -0.025, 9.095], [-6.315, -1.952, 9.168], [-3.138, -1.97, 9.184], [-6.4, -5.198, 9.218], [-3.274, -5.194, 9.242], [-6.383, -7.142, 9.285], [-3.225, -7.139, 9.3], [-4.75, -9.749, 9.904], [-7.937, -9.717, 9.974], [-1.646, -4.513, 10.082], [-4.738, -2.621, 10.076], [-1.516, -2.555, 10.094], [-7.974, -7.755, 10.189], [-4.818, -7.811, 10.213], [-4.875, -4.563, 10.25], [-4.5, -10.23, 11.69], [-4.913, -0.058, 11.726], [-1.778, -4.969, 11.878], [-4.495, -2.014, 11.888], [-1.247, -1.956, 11.987], [-7.987, -7.104, 12.117], [-5.179, -4.708, 12.23], [-4.809, -7.992, 12.26], [-2.896, -1.525, 12.726], [-2.936, -8.367, 12.773], [-6.84, -7.563, 13.679], [-1.114, -3.351, 13.693], [-5.131, -2.427, 13.754], [-5.248, -9.305, 13.878], [-4.518, -6.617, 13.863], [-0.412, -0.72, 13.843], [-2.069, -6.017, 14.026], [-7.59, -10.091, 14.066], [-3.514, -4.117, 14.066], [-6.028, -4.981, 14.967], [-2.869, -8.444, 15.09], [-2.782, -1.555, 15.074], [-5.208, -7.574, 16.252], [-1.99, -4.132, 16.255], [-5.21, -0.682, 16.277], [-3.626, -5.855, 16.325], [-6.8, -2.412, 16.187], [-6.788, -9.311, 16.326], [-7.584, -6.746, 16.279], [-4.424, -3.253, 16.285], [-4.406, -10.19, 16.274], [-2.821, -8.456, 17.491], [-6.006, -4.991, 17.455], [-2.8, -1.539, 17.457], [-4.406, -6.729, 18.678], [-1.217, -3.257, 18.652], [-7.594, -10.196, 18.679], [-3.603, -4.117, 18.67], [-0.42, -0.666, 18.661], [-6.792, -7.583, 18.675], [-2.016, -5.864, 18.67], [-5.21, -2.404, 18.663], [-5.204, -9.332, 18.676], [-2.808, -8.459, 19.874], [-6.0, -4.992, 19.842], [-2.81, -1.533, 19.895], [-5.203, -7.58, 21.069], [-2.014, -4.117, 21.071], [-5.208, -0.662, 21.062], [-3.605, -5.859, 21.072], [-6.795, -2.405, 21.06], [-6.79, -9.326, 21.068], [-7.594, -6.718, 21.061], [-4.406, -3.266, 21.067], [-4.405, -10.185, 21.067], [-2.816, -8.458, 22.263], [-5.991, -4.986, 22.268], [-2.812, -1.535, 22.279], [-4.401, -6.718, 23.465], [-1.222, -3.267, 23.475], [-7.588, -10.179, 23.454], [-3.607, -4.115, 23.498], [-0.434, -0.67, 23.448], [-6.789, -7.59, 23.436], [-2.017, -5.849, 23.455], [-5.194, -2.388, 23.444], [-5.201, -9.33, 23.48]]}, "structure_relaxed_in_r2scan": {"lattice_angstrom": [[-6.377, 0.0, 0.0], [-3.188, -10.388, 0.0], [0.305, -4.247, 39.7]], "species": ["V", "V", "V", "Ir", "V", "V", "V", "V", "Ir", "V", "Ir", "V", "V", "V", "N", "N", "N", "N", "Ga", "Ga", "Ga", "Ga", "Ga", "Ga", "Ga", "Ga", "N", "N", "N", "N", "N", "N", "N", "N", "Ga", "Ga", "Ga", "Ga", "Ga", "Ga", "Ga", "Ga", "N", "N", "N", "N", "N", "N", "N", "N", "Ga", "Ga", "Ga", "Ga", "Ga", "N", "Ga", "N", "Ga", "N", "Ga", "N", "Ga", "N", "Ga", "N", "Ga", "N", "Ga", "N", "Ga", "N", "Ga", "N", "Ga", "N", "Ga", "N", "Ga", "N", "Ga", "N", "Ga", "N", "Ga", "N", "Ga", "N", "Ga", "N", "Ga", "N", "Ga", "N", "Ga", "N", "Ga", "N", "Ga", "N", "Ga", "N", "Ga", "N", "Ga", "N", "Ga", "N", "Ga", "N", "Ga", "N", "Ga", "N", "Ga", "N", "Ga", "N", "Ga", "Ga", "Ga", "Ga", "N", "N", "N", "N", "N", "N", "Ga", "Ga", "N", "N", "Ga", "Ga", "Ga", "Ga", "N", "N", "Ga", "Ga", "N", "N", "N", "N", "N", "Ga", "Ga", "Ga", "Ga", "N", "Ga", "Ga", "Ga", "N", "N", "N", "Ga", "N", "V", "V", "V", "Ir", "V", "V", "Ir", "V", "V", "Ir", "V", "V", "V", "V", "V", "V", "V", "V", "V", "V", "Ir", "Ir", "Ir", "V", "V", "V", "Ir", "Ir", "Ir", "V", "V", "V", "V", "V", "V", "V", "V", "V", "V", "V", "V", "V", "V", "V", "Ir", "Ir", "Ir", "V", "V", "V", "Ir", "Ir", "Ir", "V", "V", "V", "V", "V", "V"], "cartesian_positions_angstrom": [[-3.096, -4.199, -15.061], [-6.204, -0.721, -15.03], [-6.241, -7.681, -14.983], [-1.437, -2.468, -13.989], [-2.389, -6.735, -14.052], [-3.834, -8.68, -13.915], [-7.117, -5.066, -14.002], [-5.45, -3.406, -13.825], [-4.748, -6.023, -13.845], [-3.89, -1.573, -13.81], [-7.8, -9.274, -13.767], [-5.464, -10.245, -13.818], [-6.321, -0.663, -12.719], [-3.013, -4.392, -12.67], [-1.65, -5.724, -12.441], [-4.463, -0.32, -12.223], [-4.514, -9.736, -12.12], [-4.863, -4.603, -12.119], [-5.089, -7.71, -11.969], [-7.65, -7.59, -11.914], [-4.611, -2.555, -11.668], [-1.748, -2.613, -11.617], [-4.845, -5.187, -10.189], [-1.675, -5.14, -10.259], [-4.724, -10.29, -10.192], [-4.695, -0.048, -10.188], [-4.789, -7.131, -10.111], [-7.964, -7.117, -10.054], [-1.6, -1.828, -9.91], [-4.775, -1.967, -9.884], [-6.442, -4.54, -9.263], [-3.25, -4.56, -9.2], [-3.106, -9.722, -9.274], [-6.34, -9.707, -9.262], [-3.176, -7.77, -9.224], [-6.38, -7.755, -9.17], [-6.396, -2.596, -9.099], [-3.174, -2.618, -9.056], [-6.403, -5.186, -7.391], [-3.21, -5.208, -7.366], [-6.354, 0.014, -7.399], [-3.172, 0.014, -7.388], [-3.193, -7.157, -7.362], [-6.375, -7.137, -7.338], [-6.38, -1.942, -7.287], [-3.185, -1.936, -7.265], [-4.807, -4.55, -6.448], [-4.765, -9.739, -6.468], [-1.611, -4.548, -6.449], [-7.956, -9.74, -6.46], [-7.975, -7.785, -6.441], [-4.779, -7.784, -6.438], [-4.788, -2.594, -6.399], [-1.592, -2.59, -6.39], [-1.595, -5.194, -4.605], [-7.972, -7.149, -4.6], [-4.787, -5.194, -4.605], [-4.782, -7.15, -4.597], [-7.97, -10.381, -4.609], [-4.784, -1.948, -4.575], [-4.78, -10.379, -4.611], [-1.593, -1.945, -4.57], [-3.188, -7.789, -3.682], [-3.188, -9.746, -3.682], [-6.377, -7.789, -3.682], [-6.377, -9.746, -3.682], [-6.377, -2.595, -3.682], [-6.377, -4.552, -3.682], [-3.188, -2.595, -3.682], [-3.188, -4.552, -3.682], [-6.377, -5.192, -1.841], [-6.377, -7.148, -1.841], [-3.188, -5.192, -1.841], [-3.188, -7.148, -1.841], [-6.377, -10.386, -1.841], [-3.188, -1.955, -1.841], [-3.188, -10.386, -1.841], [-6.377, -1.955, -1.841], [-7.971, -7.789, -0.92], [-7.971, -9.746, -0.92], [-4.783, -7.789, -0.92], [-4.783, -9.746, -0.92], [-4.783, -2.595, -0.92], [-4.783, -4.552, -0.92], [-1.594, -2.595, -0.92], [-1.594, -4.552, -0.92], [-4.783, -5.192, 0.92], [-4.783, -7.148, 0.92], [-1.594, -5.192, 0.92], [-7.971, -7.148, 0.92], [-4.783, -10.386, 0.92], [-1.594, -1.955, 0.92], [-7.971, -10.386, 0.92], [-4.783, -1.955, 0.92], [-6.377, -7.789, 1.841], [-6.377, -9.746, 1.841], [-3.188, -7.789, 1.841], [-3.188, -9.746, 1.841], [-3.188, -2.595, 1.841], [-3.188, -4.552, 1.841], [-6.377, -2.595, 1.841], [-6.377, -4.552, 1.841], [-3.188, -5.192, 3.682], [-3.188, -7.148, 3.682], [-6.377, -5.192, 3.682], [-6.377, -7.148, 3.682], [-3.188, -10.386, 3.682], [-6.377, -1.955, 3.682], [-6.377, -10.386, 3.682], [-3.188, -1.955, 3.682], [-4.784, -7.786, 4.609], [-4.783, -9.741, 4.579], [-7.973, -7.78, 4.614], [-7.968, -9.735, 4.572], [-1.594, -2.602, 4.593], [-1.599, -4.558, 4.617], [-4.781, -2.601, 4.589], [-4.786, -4.556, 4.603], [-4.77, 0.005, 6.39], [-1.593, 0.003, 6.404], [-4.806, -5.198, 6.442], [-7.996, -5.194, 6.468], [-1.586, -1.959, 6.429], [-4.771, -1.955, 6.42], [-4.796, -7.15, 6.463], [-7.982, -7.146, 6.478], [-3.175, -9.724, 7.264], [-6.376, -9.739, 7.301], [-6.361, -2.608, 7.33], [-3.182, -2.608, 7.341], [-6.393, -4.562, 7.376], [-3.234, -4.563, 7.388], [-6.383, -7.789, 7.399], [-3.206, -7.774, 7.403], [-6.324, 0.007, 9.056], [-3.179, -0.016, 9.12], [-6.312, -1.944, 9.151], [-3.156, -1.962, 9.17], [-6.411, -5.196, 9.228], [-3.302, -5.192, 9.251], [-6.382, -7.144, 9.274], [-3.231, -7.137, 9.29], [-4.747, -9.742, 9.892], [-7.946, -9.713, 9.987], [-1.666, -4.502, 10.034], [-4.743, -2.63, 10.096], [-1.528, -2.555, 10.071], [-7.977, -7.752, 10.204], [-4.817, -7.818, 10.243], [-4.896, -4.562, 10.247], [-4.44, -10.274, 11.669], [-4.964, -0.098, 11.75], [-1.835, -4.926, 11.858], [-4.508, -2.035, 11.9], [-1.284, -1.936, 11.911], [-7.941, -7.06, 12.083], [-5.28, -4.666, 12.29], [-4.833, -7.967, 12.281], [-2.903, -1.498, 12.709], [-2.874, -8.327, 12.77], [-6.744, -7.574, 13.643], [-1.079, -3.32, 13.642], [-5.1, -2.39, 13.823], [-5.173, -9.303, 13.846], [-4.432, -6.594, 13.84], [-0.38, -0.725, 13.836], [-1.977, -6.01, 13.978], [-7.535, -10.058, 14.046], [-3.466, -4.148, 14.018], [-6.013, -4.984, 14.948], [-2.808, -8.416, 15.067], [-2.746, -1.545, 15.048], [-5.139, -7.572, 16.211], [-1.947, -4.117, 16.216], [-5.131, -0.659, 16.252], [-3.58, -5.82, 16.267], [-6.748, -2.38, 16.174], [-6.732, -9.277, 16.307], [-7.534, -6.728, 16.255], [-4.373, -3.243, 16.259], [-4.344, -10.188, 16.245], [-2.766, -8.438, 17.475], [-5.954, -4.98, 17.439], [-2.756, -1.538, 17.445], [-4.361, -6.712, 18.65], [-1.164, -3.255, 18.638], [-7.544, -10.183, 18.66], [-3.566, -4.116, 18.639], [-0.374, -0.666, 18.638], [-6.74, -7.581, 18.646], [-1.958, -5.839, 18.638], [-5.153, -2.385, 18.635], [-5.137, -9.317, 18.645], [-2.76, -8.444, 19.85], [-5.957, -4.98, 19.817], [-2.766, -1.525, 19.867], [-5.143, -7.58, 21.044], [-1.966, -4.126, 21.054], [-5.152, -0.671, 21.034], [-3.577, -5.848, 21.048], [-6.762, -2.395, 21.042], [-6.747, -9.312, 21.028], [-7.55, -6.713, 21.031], [-4.352, -3.259, 21.041], [-4.359, -10.184, 21.032], [-2.77, -8.452, 22.23], [-5.951, -4.971, 22.236], [-2.769, -1.528, 22.246], [-4.361, -6.718, 23.446], [-1.176, -3.279, 23.453], [-7.55, -10.174, 23.384], [-3.574, -4.134, 23.486], [-0.401, -0.696, 23.418], [-6.75, -7.586, 23.388], [-1.958, -5.843, 23.445], [-5.15, -2.37, 23.439], [-5.147, -9.304, 23.448]]}}], "run_times": ["structure search with the learned potential PET-MAD (217 atoms): 1,401 s on 16 vCPUs (AMD EPYC).", "r²SCAN relaxation in our DFT code (217 atoms): 535 s on 16 vCPUs (AMD EPYC).", "r²SCAN single point in our DFT code (217 atoms): 852 s on 60 vCPUs (AMD EPYC)."]}